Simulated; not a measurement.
{"formula": "Ba2NiUO6", "space_group": "Fm-3m", "property": "lattice thermal conductivity", "of": {"temperature_K": 300}, "method": {"name": "the phonons' Boltzmann equation with three-phonon, four-phonon and isotope scattering but none by spins, and wave-like tunnelling between branches, on forces from r²SCAN+U", "program": "The DFT code, phono3py 4.13 and FourPhonon 1.3, with our own scripts for the force constants", "known_error": "In our test of r²SCAN near 300 K on 44 crystals that are bonded in three dimensions, it lay typically 13% above single crystals' measured values and 50% above polycrystals', and one in ten was off by a factor of 2. None of those was a metal or a magnet, or held hydrogen."}, "notes": ["The crystal is taken as perfectly ordered, and any mixing of its elements on one kind of site, as in a solid solution, would usually lower the conductivity, and greatly if their masses differ widely.", "The conductivity is a mean over directions, for the perfect lattice as it is at 0 K, whether or not that survives to this temperature.", "The force constants were fitted to the forces in 52 randomly displaced supercells, with Born charges found by perturbation theory with PBEsol+U, on the crystal as relaxed in that, with a U of 6.2 eV on Ni.", "The forces are those of the ferromagnetic state that was calculated, at 0 K. Heat that the spins carry is left out, and so is their scattering of phonons. That scattering would lower the lattice's part, above all where the spins are disordered. In our test at 300 K, MnF₂, MnO and MnTe, and NiO and Fe₂O₃ with a U, came out at 0.7 to 1.4 times their measured conductivities, but Cr₂O₃ at 3.4 times.", "The strongest bonds set the cubic forces' share, which says little of a loosely held atom.", "The carriers' medians are weighted by the heat that each mode carries, and that of the free path needn't be the product of the other two. These medians follow whichever modes still carry the heat, so more scattering can raise them.", "Branches are counted from the lowest at each wavevector.", "The phonons' mesh has 729 wavevectors, and a listed mode's share of the heat is that of all its equivalent wavevectors together. The modes nearest Γ also stand for the longer waves that the mesh misses, so their shares, and those of the lowest frequencies, depend on the mesh.", "Tunnelling between branches is in the conductivity, and is left out of the shares of the heat and of the medians.", "The heat capacity and the diffusivity too are the vibrations' alone.", "Wavevectors q are in the reciprocal axes of the conventional cell.", "The vibrations are calculated without spin–orbit coupling, which can shift them with such heavy atoms.", "The remaining notes are on the crystal's structure and ground state.", "In our tests on oxides of divalent Mn or Ni, the gap in r²SCAN with a U was mostly too narrow, by up to 1.8 eV.", "With spin–orbit coupling a gap in r²SCAN+U is usually too narrow, so it needn't be nearer the real one than the gap without.", "r²SCAN+U can choose the wrong magnetic order, or give one to a crystal that really has none."], "caution": "The crystal's structure or ground state is in some doubt; see the notes after the results.", "structure": {"cell": {"a": 8.353}, "sites": [["Ba", "8c", 0.25, 0.25, 0.25], ["Ni", "4a", 0, 0, 0], ["U", "4b", 0.5, 0.5, 0.5], ["O", "24e", 0.2508, 0, 0]], "relaxed_in": "r²SCAN+U (U = 2.4 eV on Ni and 1 eV on uranium)", "starting_structure": "a calculated one from the Materials Project"}, "values": {"conductivity_W_per_m_K": 4.6, "isotopically_pure_conductivity_W_per_m_K": 4.6, "conductivity_in_100_nm_grains_W_per_m_K": 3.7, "frequency_below_which_heat_is_carried_in_100_nm_grains_cm-1": {"50%": 101, "90%": 309}, "percent_of_heat_by_the_lowest_three_branches_in_100_nm_grains": 44, "lattice_thermal_diffusivity_mm2_per_s": 1.9, "isochoric_heat_capacity_MJ_per_m3_K": 2.41, "heat_carriers": {"median_free_path_nm": 8.9, "median_speed_km_per_s": 2.6, "median_lifetime_ps": 5.0, "percent_of_heat_capacity_that_carries_half_the_heat": 3.0}, "frequency_below_which_heat_is_carried_cm-1": {"50%": 72, "90%": 293}, "percent_of_heat_by_frequency_cm-1": {"0 to 50": 33, "50 to 100": 25, "100 to 150": 19, "150 to 200": 5, "200 to 250": 3, "250 to 300": 5, "300 to 350": 3, "350 to 400": 1, "over 400": 5}, "percent_of_heat_by_branch": {"1": 16, "2": 16, "3": 22, "4": 2, "5": 2, "6": 3, "7 to 30": 40}, "modes_that_carry_the_most_heat": [{"branch": 3, "at": "q = (1/9, 1/9, 1/9)", "equivalent_wavevectors": 8, "frequency_cm-1": 40, "speed_km_per_s": 5.0, "lifetime_ps": 25, "percent_of_heat": 8.3}, {"branch": 3, "at": "q = (1/3, 1/9, 1/9)", "equivalent_wavevectors": 24, "frequency_cm-1": 71, "speed_km_per_s": 4.1, "lifetime_ps": 8.5, "percent_of_heat": 4.0}, {"branch": 3, "at": "q = (2/9, 0, 0)", "equivalent_wavevectors": 6, "frequency_cm-1": 44, "speed_km_per_s": 4.7, "lifetime_ps": 19, "percent_of_heat": 3.9}, {"branch": 3, "at": "q = (2/9, 2/9, 0)", "equivalent_wavevectors": 12, "frequency_cm-1": 62, "speed_km_per_s": 4.4, "lifetime_ps": 11, "percent_of_heat": 3.2}, {"branch": 2, "at": "q = (1/9, 1/9, 1/9)", "equivalent_wavevectors": 8, "frequency_cm-1": 21, "speed_km_per_s": 2.6, "lifetime_ps": 30, "percent_of_heat": 2.8}, {"branch": 1, "at": "q = (1/9, 1/9, 1/9)", "equivalent_wavevectors": 8, "frequency_cm-1": 21, "speed_km_per_s": 2.6, "lifetime_ps": 30, "percent_of_heat": 2.8}, {"branch": 2, "at": "q = (2/9, 0, 0)", "equivalent_wavevectors": 6, "frequency_cm-1": 25, "speed_km_per_s": 2.7, "lifetime_ps": 32, "percent_of_heat": 2.3}, {"branch": 1, "at": "q = (2/9, 0, 0)", "equivalent_wavevectors": 6, "frequency_cm-1": 25, "speed_km_per_s": 2.7, "lifetime_ps": 32, "percent_of_heat": 2.3}], "heat_capacity_weighted_anharmonic_linewidth_percent_of_frequency": 2.5, "cubic_forces_at_classical_thermal_displacements_percent_of_harmonic": 14, "four_phonon_percent_of_heat_carrying_phonons_scattering": 13, "tunnelling_percent_of_conductivity": 8}, "ground_state": {"method": "r²SCAN+U", "program": "dft", "energy_above_hull_meV_per_atom": 0, "magnetic_order": "ferromagnetic", "kind_of_order_is_decided_in_this_method": false}, "notes_on_the_results": {"notes": ["The conductivity would be 16% higher without four-phonon scattering, and 2% lower in the relaxation-time approximation.", "Our own correction for the longest sound waves, which phono3py's mesh samples poorly, gives 10% of the conductivity.", "The grains' walls are taken to scatter every phonon. The conductivity in grains includes 0.38 W/(m K) of tunnelling, which was calculated again with the walls' scattering added to the modes' widths.", "Tunnelling isn't calculated again for the mean values without four-phonon scattering and with one isotope of each element, but is held at 0.38 W/(m K).", "By the fitted force constants, the lowest optical mode at Γ is 59 cm⁻¹, with 100% of its kinetic energy on O; and the lowest mode of the waves that double the cell, at L, is 66 cm⁻¹, moving the atoms mostly across the wavevector, with 58% of its kinetic energy on Ba and 33% on U. A mode can be low because its atoms are heavy, so these shares needn't show which atom is held most loosely.", "A separate calculation of its harmonic spectrum, by frozen waves, found no imaginary mode at its own wavevectors.", "The remaining notes are on the crystal's structure and ground state.", "The magnetic order is undecided, since the lowest states are too close to rank with confidence."]}, "run_times": {"this_property": ["Drawing of randomly displaced supercells: 1 s on 4 vCPUs (AMD EPYC).", "r²SCAN+U single point, 56 runs (spin-polarised): from 26 s (30 atoms, 18 k-points) to 1.8 min (50 atoms, 16 k-points) on 16 vCPUs (AMD EPYC), summing to 63 min.", "PBEsol+U single point, 2 runs (10 atoms, spin-polarised): 7 s (4×4×4 k-mesh) and 15 s (7×7×7 k-mesh) on 4 vCPUs (AMD EPYC).", "PBEsol+U relaxation (10 atoms, 4×4×4 k-mesh, spin-polarised, 6 steps): 21 s on 4 vCPUs (AMD EPYC).", "PBEsol+U single point with band energies, 3 runs (10 atoms, 7×7×7 k-mesh, spin-polarised): from 17 s (bands at 11 k-points) to 22 s (bands at 37 k-points) on 4 vCPUs (AMD EPYC), summing to 60 s.", "PBEsol+U DFPT permittivity and Born charges with their ground state (10 atoms, 5×5×5 k-mesh, 6×6×6 k-mesh for the field's response in a reduced basis, 10×10×10 k-mesh for the sum of the electric susceptibility, spin-polarised): 2.5 min on 4 vCPUs (AMD EPYC).", "phono3py and FourPhonon, phonon Boltzmann transport with three-phonon scattering and randomly sampled four-phonon processes, after a fit of force constants to given forces (10 atoms, 729 three-phonon q-points): 42 s on 16 vCPUs (Intel Xeon).", "Together these used 17 vCPU-hours."]}}